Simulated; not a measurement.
{"formula": "TbH2", "space_group": "Fm-3m", "property": "orbital make-up of the electronic states", "method": {"name": "r²SCAN, with Löwdin's projections of the states", "program": "our DFT code", "known_error": "In our tests on 61 crystals, our DFT code and VASP agreed within 0.05 eV on a centre and 1 point on a share nine times in ten, but another choice of orbitals often changes a share by 10 to 60% of itself, and typically moves a centre by 0.1 eV, or by 0.3 for an early metal's d and 0.7 for a metal's p."}, "notes": ["Our DFT code projects the states on free atoms' orbitals, made orthogonal by Löwdin's method, and our own script averages over energy, so counts and shares are approximate.", "A shell's centre is the mean energy of the middle 80% of its filled states, over all its element's atoms, and its marks are the means around their 10% and 90% points. Its count includes its share of the bonds, so a formally empty shell has one too.", "Energies are from the Fermi level, and states are counted down to −12 eV, or −17 for Tb 5d. A shell may have gaps between its marks, so its centre is a mean and needn't be a level. Weight in a distant band can pull a mark far out, and the centre too.", "Densities of states are of both spins, and are converged to about 5%, except beside narrow peaks and in dips. Those at the Fermi level are averaged over about 0.1 eV, so beside a steep edge they take in its tail.", "The rest of the states lies in shells that aren't named, such as most elements' outer s, or in no orbital, as between the atoms. Most metals' empty p shells aren't projected on, so their neighbours' counts and shares take in part of that weight.", "The d shell of Tb is wide enough to take in part of the neighbours' states, so its weight in the filled states and at the Fermi level can be too high.", "The remaining notes are on the crystal's structure and ground state.", "Tb is calculated as trivalent, with its 4f electrons held in the core, so their moment and levels are left out. Its PAW file is pslibrary's, regenerated with an added f projector that was set by agreement with VASP."], "structure": {"cell": {"a": 5.225}, "sites": [["Tb", "4a", 0, 0, 0], ["H", "8c", 0.25, 0.25, 0.25]], "relaxed_in": "r²SCAN", "starting_structure": "a measured one from the Crystallography Open Database"}, "values": {"filled_shells": {"Tb 5d": {"electrons_per_atom": 2.1, "centre_eV": -3.14, "lower_mark_eV": -5.8, "upper_mark_eV": -0.3}, "H 1s": {"electrons_per_atom": 1.2, "centre_eV": -4.96, "lower_mark_eV": -6.5, "upper_mark_eV": -3.9}}, "states_at_the_fermi_level_per_eV_per_atom": 0.22, "mean_states_per_eV_per_atom_in_ranges_from_the_fermi_level": {"−1.5 to 0 eV": 0.2, "−0.3 to 0 eV": 0.22, "0 to 0.3 eV": 0.21, "0 to 1.5 eV": 0.19}, "shares_at_the_fermi_level_percent": {"Tb 5d": 92, "H 1s": 2, "the rest": 7}, "states_at_the_fermi_level_per_eV_per_atom_of_its_element": {"Tb 5d": 0.59, "H 1s": 0.005}}, "ground_state": {"method": "r²SCAN", "program": "our DFT code", "energy_above_hull_meV_per_atom": 0, "magnetic_order_without_4f_moments": "none"}, "notes_on_the_results": {"notes": ["Within 1.5 eV of the Fermi level the density of states, per eV and atom and averaged over about 0.1 eV, is highest (0.40) at the upper end of that range. Within 1.5 eV of the Fermi level it is lowest (0.090) at the lower end of that range."]}, "run_times": {"this_property": ["Our DFT code, r²SCAN single point with density of states (3 atoms, 12×12×12 k-mesh, 22×22×22 k-mesh for the density of states): 4 s on 4 vCPUs (AMD EPYC)."]}}